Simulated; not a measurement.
{"formula": "Ba11Sr3", "space_group": "Immm", "property": "magnetic ground state among collinear orders", "method": {"name": "r²SCAN", "program": "dft", "known_error": "On metals with no moment on V to Ni or in an f shell in our tests, it told rightly whether a magnet has a net moment or is an antiferromagnet in 4 of 7, gave moments to 7 of 18 that have no magnetic order, and made weak magnets' moments several times too large. Its competing phases and elements may have used any of our builds. Put on one zero, their energies agreed within 0.13 meV per atom in nine of ten, but about one magnetic run in fifty ended in another state."}, "notes": ["The moments are spins alone, and a site's is that within a sphere whose radius is about 0.4 of its atom's shortest bond.", "A label such as Ba1 counts that element's sites, in the structure's order."], "caution": "Some of these results are doubtful; see the notes after them.", "values": {"magnetic_order": "ferromagnetic", "kind_of_order_is_decided_in_this_method": true, "net_moment_μB_per_formula_unit": 2.52, "magnetisation_T": 0.032, "site_moments_μB": {"Ba1": 0.11, "Ba3": 0.07, "Ba4": 0.06, "Sr2": 0.16}, "spin_polarisation_at_fermi_level_percent": -9, "list_of_orders": [{"order": "parallel spins", "energy_meV_per_magnetic_atom": 0}, {"order": "spins opposed in all of the Ba3–Ba3 pairs at 7.38 Å", "energy_meV_per_magnetic_atom": 28}, {"order": "spins opposed in none of the Ba3–Ba3 pairs at 4.05 Å, all at 6.26 Å and none at 7.38 Å", "energy_meV_per_magnetic_atom": 32}, {"order": "spins opposed in all of the Ba3–Ba3 pairs at 4.05 Å, none at 6.26 Å and half at 7.38 Å (0.1 μB on Sr)", "energy_meV_per_magnetic_atom": 165}]}, "structure": {"cell": {"a": 4.491, "b": 19.009, "c": 21.389}, "sites": [["Ba", "2a", 0, 0, 0], ["Ba", "4h", 0, 0.2606, 0.5], ["Ba", "8l", 0, 0.1066, 0.3537], ["Ba", "8l", 0, 0.1901, 0.1714], ["Sr", "2d", 0.5, 0, 0.5], ["Sr", "4j", 0.5, 0, 0.1976]], "relaxed_in": "r²SCAN", "starting_structure": "a calculated one from the Alexandria database"}, "ground_state": {"method": "r²SCAN", "program": "dft", "energy_above_hull_meV_per_atom": 37}, "notes_on_the_results": {"notes": ["By their coarse meshes of k-points, the list's energies can be several meV off.", "The polarisation is averaged over about 0.1 eV, and is negative since it favours the minority spin.", "DFT often gives a metal weak moments that the real one lacks, so this one's may not be real.", "This is the lowest state found from ten collinear starts. The list's distances and energies, per magnetic atom, are from rougher runs with fewer k-points, on the structure relaxed from parallel spins. With the two compared states relaxed and with the full k-points, the best other state lies 17.1 meV per magnetic atom higher. Most of the moment lies outside the spheres of the atoms that count as magnetic, so these energies aren't couplings between those atoms' spins. The list leaves out further states, from +53 up. The atoms that count as magnetic here are 1/11 of the Ba and 2/3 of the Sr.", "The best other state, which lay at +28 meV per magnetic atom in the rougher runs, has relaxed into a structure that differs from the ground state's by a strain of up to 1.6% and shifts of up to 0.12 Å. A start with parallel spins that is relaxed from there reaches no clearly lower form."]}}